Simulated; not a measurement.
{"formula": "ZnMn2O8", "space_group": "P-3", "property": "refractive index and optical absorption", "method": {"name": "r²SCAN+rVV10 by independent particles, moved to HSE06's gap, without excitons, local fields, phonons or spin–orbit coupling", "program": "dft", "known_error": "In our tests on 54 crystals with direct gaps over 1.2 eV, it missed the refractive index measured below the gap by 3% on average, while Abbe numbers were about a quarter too high, and absorption near the edge was often only half the measured."}, "notes": ["Local fields would lower the index and the absorption most for light polarised perpendicular to its layers. In our tests on four layered semiconductors, that index less the one within the layers was 0.2 to 0.6 too high, so a large birefringence may be half the real one, and a small one many times too small or of the wrong sign.", "The onsets share the error of HSE06's gap. In our tests on eight compounds of Cr, Fe, Co or Ni without moments, HSE06's gap was always wider than the measured one, by 0.5 to 2.3 eV, about as much as it lay above plain r²SCAN's.", "Coordinates of k are in the reciprocal axes of the conventional cell.", "The remaining notes are on the crystal's structure and ground state.", "The gap of an oxide of Zn, Cd, In or tetravalent Sn in r²SCAN+rVV10 is often half the real one."], "structure": {"cell": {"a": 4.976, "c": 6.825}, "sites": [["Zn", "1a", 0, 0, 0], ["Mn", "2d", "1/3", "2/3", 0.2538], ["O", "2d", "1/3", "2/3", 0.4828], ["O", "6g", 0.0425, 0.3495, 0.1747]], "relaxed_in": "r²SCAN+rVV10", "starting_structure": "a guess, made by putting other elements into another crystal's structure, and relaxing or resizing it with learned potentials"}, "values": {"refractive_index_at_long_wavelengths": 2.39, "electronic_permittivity": 5.73, "refractive_index_at_589_nm": 2.65, "refractive_index_at_589_nm_by_polarisation": {"across c": 2.63, "along c": 2.69}, "birefringence_at_long_wavelengths": 0.058, "birefringence_at_589_nm": 0.057, "abbe_number": 5.6, "onset_of_direct_absorption_at_1_per_μm_eV": 2.89, "onset_above_band_gap_eV": 0.08, "onset_of_direct_absorption_at_10_per_μm_eV": 2.94, "direct_absorption_at_589_nm_per_μm": 0, "efficiency_of_an_ideal_solar_cell_0.5_μm_thick_by_direct_absorption_percent": 5.8}, "ground_state": {"method": "r²SCAN+rVV10", "program": "dft", "energy_above_hull_meV_per_atom": 240, "magnetic_order": "none"}, "notes_on_the_results": {"notes": ["Every transition is moved up by 1.00 eV, which makes the least direct gap 2.89 eV, as in HSE06. The band gap in HSE06 is 2.81 eV, and without phonons nothing is absorbed between the two.", "The transition across r²SCAN+rVV10's least direct gap, at a point near k = (0.23, 0.38, 0.06), is weak: its Kane energy 2|p|²/m is 0.27 eV, as a mean over polarisations (0.41 across c and 0.00 along c). No transition at that point up to 3.0 eV higher has a mean Kane energy of 1 eV. But absorption is strong just above that gap, so the transition across the least direct gap doesn't describe the edge.", "Some polarisation reaches 1 per μm at 2.89 eV, and at 2.99 eV all of them do, a spread of 0.10 eV. By axis, it is first reached at 2.89 eV across c and 2.99 eV along c.", "Up to 10 eV, the mean ε₂, smoothed by 0.1 eV, has peaks of 11 at 3.5 eV, 7.7 at 5.6 eV, 6.5 at 6.8 eV and 2.8 at 9.0 eV.", "Sunlight (AM1.5G) offers 3.0 mA/cm² above the band gap of 2.81 eV, of which a film 500 nm thick on a mirror, with no reflection at its front, absorbs 2.5 by direct transitions. With only the radiative loss of a perfect absorber with that gap, a film's efficiency would be 5.8%."]}, "run_times": {"this_property": ["HSE06 single point with band energies (11 atoms, 81 k-points, bands at 6 k-points): 24 s on 16 vCPUs (AMD EPYC).", "r²SCAN+rVV10 single point with independent-particle optics, 2 runs (11 atoms, 150 k-points): 22 s (1 k-point for the optics, 27 empty bands) and 8.5 min (43 empty bands, k·p interpolation between the k-points) on 4 vCPUs (AMD EPYC).", "Together these used 42 vCPU-minutes."]}}